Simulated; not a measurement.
{"formula": "Sr4Ti3IrO12", "space_group": "P4/m", "property": "electronic permittivity and Born charges", "method": {"name": "HSE06 perturbation theory, with the ions held, on the structure from r²SCAN, in its magnetic order and averaged over that order's domains", "program": "dft", "known_error": "In our tests of HSE06 on 15 magnetic insulators, beside four in which it gave no value or didn't finish, the electronic permittivity was typically 6% from the measured one, and no crystal's mean error was much over 10%, except in two compounds of Eu, whose values were 20 and 51% too high, but no tested crystal had a moment on a 4d or 5d metal."}, "notes": ["The indices and the reflectance, at normal incidence, hold well below the gap and above the vibrations, and the polarisability is by Clausius and Mossotti's relation. A single permittivity is a mean over directions, and the single index and the reflectance follow from the mean electronic permittivity. The principal indices are listed lowest first, and the birefringence is their spread.", "Tensors have x along a and y in the plane of a and b, and a Born tensor is that of the atom at its site's listed position, with a row for each direction of the field. An element's sites are numbered in the structure's order.", "The structure's stability wasn't tested in HSE06.", "The remaining notes are on the crystal's structure and ground state.", "The ground state's band edges weren't searched for again with spin–orbit coupling, so its gap with that may be too wide. The ground state's two gaps alone don't show whether spin–orbit coupling has inverted the bands.", "With spin–orbit coupling a gap in r²SCAN is usually too narrow, unless the bands are inverted, so it needn't be nearer the real one than the gap without.", "The magnetic orders were compared without spin–orbit coupling, which is strong on Ir, and can change which is lowest.", "r²SCAN can choose the wrong magnetic order, or give one to a crystal that really has none."], "caution": "Some of these results are doubtful; see the notes after them.", "structure": {"cell": {"a": 5.506, "c": 7.903}, "sites": [["Sr", "4i", 0, 0.5, 0.2444], ["Ti", "1a", 0, 0, 0], ["Ti", "1b", 0, 0, 0.5], ["Ti", "1c", 0.5, 0.5, 0], ["Ir", "1d", 0.5, 0.5, 0.5], ["O", "2g", 0, 0, 0.2496], ["O", "2h", 0.5, 0.5, 0.2441], ["O", "4j", 0.2306, 0.2676, 0], ["O", "4k", 0.2246, 0.7278, 0.5]], "relaxed_in": "r²SCAN", "starting_structure": "a calculated one from the Open Quantum Materials Database"}, "values": {"electronic_permittivity": 5.82, "refractive_index": 2.41, "principal_refractive_indices": [2.33, 2.453, 2.453], "birefringence": 0.123, "reflectance_below_the_gap": 0.171, "electronic_polarisability_Å3_per_formula_unit": 35.3, "electronic_permittivity_tensor": [[6.02, 0, 0], [0, 6.02, 0], [0, 0, 5.43]], "born_charges_e": [{"site": "Sr", "mean": 2.55, "tensor": [[2.6, 0.01, 0], [0, 2.48, 0], [0, 0, 2.57]]}, {"site": "Ti1", "mean": 6.74, "tensor": [[6.78, 0.21, 0], [-0.21, 6.78, 0], [0, 0, 6.66]]}, {"site": "Ti2", "mean": 7.74, "tensor": [[8.25, -0.55, 0], [0.55, 8.25, 0], [0, 0, 6.71]]}, {"site": "Ti3", "mean": 6.93, "tensor": [[6.67, -0.21, 0], [0.21, 6.67, 0], [0, 0, 7.46]]}, {"site": "Ir", "mean": 4.14, "tensor": [[4.89, 0.13, 0], [-0.13, 4.89, 0], [0, 0, 2.64]]}, {"site": "O1", "mean": -3.12, "tensor": [[-2.03, 0.01, 0], [-0.01, -2.03, 0], [0, 0, -5.31]]}, {"site": "O2", "mean": -2.61, "tensor": [[-1.47, 0.02, 0], [-0.02, -1.47, 0], [0, 0, -4.91]]}, {"site": "O3", "mean": -3.09, "tensor": [[-3.67, -1.72, 0], [-1.71, -3.69, 0], [0, 0, -1.92]]}, {"site": "O4", "mean": -2.98, "tensor": [[-3.75, 2.0, 0], [1.83, -3.78, 0], [0, 0, -1.41]]}]}, "ground_state": {"method": "r²SCAN", "program": "dft", "energy_above_hull_meV_per_atom": 0, "magnetic_order": "antiferromagnetic"}, "notes_on_the_results": {"notes": ["Where the gap without exact exchange is narrow or closed, as it is here, HSE06's electronic permittivity can be far off.", "Spin–orbit coupling more than halves the gap in r²SCAN, so these values, which leave it out, may be far off.", "The remaining notes are on the crystal's structure and ground state.", "The crystal's relaxation began in space group P-1 with 20 atoms in the primitive cell, and ended within 0.03 Å of the higher symmetry of space group P4/m.", "Without a U, the gap in r²SCAN of a compound with moments on an open d shell can be several times too narrow.", "Spin–orbit coupling takes the ground state's largest spin moment from 0.37 to 0.09 μB."]}, "run_times": {"this_property": ["HSE06 single point (40 atoms, 16 k-points, spin-polarised): 3.5 min on 16 vCPUs (Intel Xeon).", "HSE06 DFPT permittivity and Born charges with their ground state (40 atoms, 16 k-points, further k-points of its own for the field's response, spin-polarised): 98 min on 32 vCPUs (Intel Xeon).", "Together these used 53 vCPU-hours."]}}